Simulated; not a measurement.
{"formula": "Ag2SbBS4", "space_group": "Pmn2_1", "property": "band gap", "method": {"name": "HSE06, without phonons or spin–orbit coupling, but for the values that name the coupling", "program": "dft", "known_error": "In our tests on 80 compounds of Cu or Ag, HSE06 missed the measured gap by 0.35 eV on average, and was usually too narrow."}, "notes": ["HSE06's band edges were sought on its k-mesh, at points where the ground state's bands lie at or near their edges, and where its own levels pointed to a narrower gap. So a place that symmetry doesn't fix is usually taken from those bands, and is only rough.", "The change that spin–orbit coupling makes to the gap is from HSE06 made self-consistent with it.", "Coordinates of k are in the reciprocal axes of the conventional cell."], "structure": {"cell": {"a": 8.461, "b": 6.434, "c": 6.02}, "sites": [["Ag", "4b", 0.2524, 0.1869, 0], ["Sb", "2a", 0, 0.2893, 0.4675], ["B", "2a", 0, 0.6552, 0.9903], ["S", "2a", 0, 0.371, 0.8803], ["S", "2a", 0, 0.6499, 0.3214], ["S", "4b", 0.1871, 0.8003, 0.9076]], "relaxed_in": "r²SCAN", "starting_structure": "a calculated one from the Alexandria database"}, "values": {"band_gap_eV": 1.91, "gap_type": "indirect", "valence_top_at": "near k = (0.5, 0.5, 0)", "conduction_bottom_at": "near k = (0, 0.5, 0.4)", "least_direct_gap_eV": 2.09, "least_direct_gap_at": "near k = (0, 0.41, 0.41)", "band_gap_with_spin_orbit_eV": 1.88, "least_direct_gap_with_spin_orbit_eV": 2.04}, "ground_state": {"method": "r²SCAN", "program": "dft", "energy_above_hull_meV_per_atom": 58, "band_gap_eV": 1.35, "band_gap_with_spin_orbit_eV": 1.32, "magnetic_order": "none"}, "run_times": {"this_property": ["HSE06 single point with band energies, 2 runs (16 atoms): 30 s (18 k-points, bands at 4 k-points) and 74 s (54 k-points, bands at 9 k-points) on 16 vCPUs (AMD EPYC).", "HSE06+SOC single point with band energies (16 atoms, 18 k-points, bands at 4 k-points): 2.1 min on 32 vCPUs (AMD EPYC).", "Together these used 95 vCPU-minutes."]}}